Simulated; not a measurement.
{"formula": "Sr2MnTaO6", "space_group": "C2/m", "property": "band gap", "method": {"name": "HSE06, without phonons or spin–orbit coupling, but for the values that name the coupling", "program": "dft", "known_error": "In our tests on 44 magnetic insulators of 3d metals, HSE06 missed the measured gap, mostly an edge of absorption, by 0.7 eV on average, and was usually too wide."}, "notes": ["Whether the gap is direct is judged in the zone of the magnetic cell, which is twice as large as the crystal's primitive cell and folds its bands.", "That is with the moments along c, and is only an estimate, since a magnet's band edges may be other states in the two methods.", "The remaining notes are on the crystal's structure and ground state.", "r²SCAN+U can choose the wrong magnetic order, or give one to a crystal that really has none.", "With a U, an order of the d orbitals can distort a crystal far more than it really does."], "structure": {"cell": {"a": 9.932, "b": 5.487, "c": 5.512, "beta": 123.24}, "sites": [["Sr", "4i", 0.251, 0, 0.758], ["Mn", "2a", 0, 0, 0], ["Ta", "2d", 0, 0.5, 0.5], ["O", "4i", 0.2658, 0, 0.3173], ["O", "8j", 0.027, 0.2462, 0.7808]], "relaxed_in": "r²SCAN+U (U = 1.7 eV on Mn)", "starting_structure": "a calculated one from the Materials Project"}, "values": {"band_gap_eV": 2.49, "gap_type": "indirect", "least_direct_gap_eV": 2.84, "band_gap_with_spin_orbit_eV": 2.49, "sizes_of_the_largest_moments_within_atomic_spheres_μB": {"Mn": 3.31}}, "ground_state": {"method": "r²SCAN+U", "program": "dft", "energy_above_hull_meV_per_atom": 0, "band_gap_eV": 0.95, "band_gap_with_spin_orbit_eV": 0.95, "magnetic_order": "antiferromagnetic"}, "notes_on_the_results": {"notes": ["Spin–orbit coupling doesn't change the gap in r²SCAN+U on this structure, and so is taken not to change HSE06's.", "The remaining notes are on the crystal's structure and ground state.", "The crystal's relaxation began in space group Fm-3m with 10 atoms in the primitive cell, and didn't keep that symmetry."]}, "run_times": {"this_property": ["HSE06 single point (20 atoms, 32 k-points, spin-polarised): 47 s on 16 vCPUs (Intel Xeon)."]}}